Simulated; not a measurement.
{"formula": "DyCoSn2", "space_group": "P-1", "property": "plasma frequency and Fermi velocity", "method": {"name": "r²SCAN", "program": "Our DFT code and BoltzTraP2 26.3.1", "known_error": "In our tests on 28 metals, its plasma frequencies missed the measured ones by 13% in the median and were mostly too high, most of all in the magnets Fe and FeSn, at 1.7 and 2.6 times the measured."}, "notes": ["BoltzTraP2 interpolated the bands from 2378 irreducible k-points. The sums over the Fermi surface are at 300 K, without spin–orbit coupling. The plasma frequency is Drude's, unscreened. All electrons are taken to have one mean free path λ, which isn't calculated. Correlations that make electrons heavier are left out.", "These are the figures of the magnetic order that is given, and can change much with that order.", "The remaining notes are on the crystal's structure and ground state.", "Dy is calculated as trivalent, with its 4f electrons held in the core, so their moment and levels are left out. Its PAW file is pslibrary's, regenerated with an added f projector that was set by agreement with VASP.", "r²SCAN puts the magnetic metals Cr, Fe and Co too low in energy beside many of their compounds, so one that has been made can seem unstable, most of all where that element is among its competing phases.", "The ground state's values with spin–orbit coupling are our DFT code's without it, plus the changes that VASP finds in r²SCAN, since our DFT code can't add it with our PAW files that hold 4f electrons in the core."], "caution": "The crystal's structure or ground state is in some doubt; see the notes after the results.", "structure": {"cell": {"a": 4.321, "b": 4.355, "c": 9.369, "alpha": 96.03, "beta": 90.09, "gamma": 90.33}, "sites": [["Dy", "2i", 0.2487, 0.2025, 0.242], ["Co", "2i", 0.2503, 0.2924, 0.655], ["Sn", "2i", 0.2502, 0.7537, 0.5001], ["Sn", "2i", 0.2505, 0.3233, 0.9194]], "relaxed_in": "r²SCAN", "starting_structure": "a calculated one from the Materials Project"}, "values": {"plasma_frequency_eV": 1.95, "rms_fermi_velocity_1e5_m_per_s": 3.44, "resistivity_times_mean_free_path_1e-16_ohm_m2": 47.8, "lowest_plasma_frequency_eV": 1.24, "highest_plasma_frequency_eV": 2.44, "resistivity_times_mean_free_path_along_best_axis_1e-16_ohm_m2": 32.2, "resistivity_times_mean_free_path_along_worst_axis_1e-16_ohm_m2": 102}, "ground_state": {"method": "r²SCAN", "program": "our DFT code", "energy_above_hull_meV_per_atom": 92, "magnetic_order_without_4f_moments": "antiferromagnetic"}, "notes_on_the_results": {"notes": ["The plasma frequency is 2.44 eV at 9° from the normal to the ac plane, 1.99 at 10° from a and 1.24 at 4° from c, with a root mean square of 1.95. On their own k-mesh, these sums have 0.27 states per eV and atom at the Fermi level.", "The resistivity times λ is 32.2 × 10⁻¹⁶ Ω m² at 16° from the normal to the ac plane, 45.8 at 16° from a and 102 at 4° from the normal to the ab plane, with a harmonic mean of 47.8.", "The remaining notes are on the crystal's structure and ground state.", "The crystal's structure is within 0.1 Å of space group P2_1/m.", "The crystal's relaxation began in space group Cmcm with 8 atoms in the primitive cell, and didn't keep that symmetry.", "Another structure of this formula, one from Alexandria in space group Cmcm, lies 19 meV per atom below the crystal.", "Only some starts reach its moments, and DFT often gives such a metal moments that the real one lacks, so this one's may not be real."]}, "run_times": {"this_property": ["Our DFT code, r²SCAN single point with band energies, 12 runs (16 atoms, 280 k-points, spin-polarised): from 83 s (bands at 320 k-points) to 2.3 min (bands at 476 k-points) on 16 vCPUs (AMD EPYC), summing to 22 min.", "BoltzTraP2, band interpolation and Boltzmann transport, 4 runs (16 atoms, 12 bands): from 4 s (122 irreducible k-points) to 30 s (2,378 irreducible k-points) on 4 vCPUs (AMD EPYC), summing to 45 s.", "Together these used 5.8 vCPU-hours."]}}